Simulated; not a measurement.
{"formula": "CsAg2PuBr6", "space_group": "P-1", "property": "magnetic ground state among collinear orders", "method": {"name": "r²SCAN+U (U = 1 eV on Pu)", "program": "dft", "known_error": "Our tests don't give its error for the magnetic order of a compound of Np or Pu, and it can choose the wrong order, or give one to a crystal that really has none."}, "notes": ["The moments are spins alone, and a site's is that within a sphere whose radius is about 0.4 of its atom's shortest bond.", "The values with spin–orbit coupling rest on a further run, with no atom moved and the spins started along c. All the others leave it out. A small change in an actinide's spin doesn't show that the coupling matters little.", "The moments on plutonium are the spins alone, without the orbital moment, which opposes the spin and is usually as large or larger. The real moments on plutonium, and their order, may be quite different, or they may vanish. With five 5f electrons plutonium's real moment is about 1 μB at most, and with six it is zero, so a larger spin here doesn't mean a larger real moment."], "caution": "Some of these results are doubtful; see the notes after them.", "structure": {"cell": {"a": 8.845, "b": 9.46, "c": 10.415, "alpha": 88.62, "beta": 75.88, "gamma": 63.95}, "sites": [["Cs", "2i", 0.0008, 0.2495, 0.2509], ["Ag", "2i", 0.4772, 0.1449, 0.4283], ["Ag", "2i", 0.4771, 0.6449, 0.9284], ["Pu", "2i", 0.4996, 0.2501, 0.7501], ["Br", "2i", 0.2144, 0.3237, 0.6308], ["Br", "2i", 0.2148, 0.8236, 0.1314], ["Br", "2i", 0.2367, 0.4241, 0.9893], ["Br", "2i", 0.2368, 0.9246, 0.4888], ["Br", "2i", 0.4914, 0.5561, 0.6869], ["Br", "2i", 0.4928, 0.0557, 0.1866]], "relaxed_in": "r²SCAN+U (U = 1 eV on Pu)", "starting_structure": "a calculated one from the Alexandria database"}, "values": {"magnetic_order": "ferromagnetic", "kind_of_order_is_decided_in_this_method": false, "net_moment_μB_per_formula_unit": 5.0, "magnetisation_T": 0.15, "site_moments_μB": {"Pu": 4.82}, "with_spin_orbit": {"sizes_of_spin_moments_μB": {"Pu": 4.65}, "net_spin_moment_μB_per_formula_unit": 4.85}, "without_it_on_the_same_k_points": {"sizes_of_spin_moments_μB": {"Pu": 4.82}, "net_spin_moment_μB_per_formula_unit": 5.0}, "list_of_orders_from_another_structure_or_filling": [{"order": "parallel spins", "energy_meV_per_magnetic_atom": 0}, {"order": "spins opposed in all of the Pu–Pu pairs at 7.12 Å and all at 7.66 Å", "energy_meV_per_magnetic_atom": 0.0}, {"order": "spins opposed in none of the Pu–Pu pairs at 7.12 Å and half at 7.66 Å", "energy_meV_per_magnetic_atom": 0.0}, {"order": "spins opposed in none of the Pu–Pu pairs at 7.12 Å and all at 7.66 Å", "energy_meV_per_magnetic_atom": 0.1}]}, "ground_state": {"method": "r²SCAN+U", "program": "dft", "energy_above_hull_meV_per_atom": 30}, "notes_on_the_results": {"notes": ["By their coarse meshes of k-points, the list's energies can be several meV off.", "The runs in the list of orders had another structure, spin state or filling of the orbitals than the ground state, so their energies don't measure the coupling of its spins.", "The crystal's relaxation began in space group C2/c with 20 atoms in the primitive cell, and didn't keep that symmetry.", "The magnetic order is undecided, since no other order was obtained on this structure. The values are for the one that reached it. The spins lie 7.1 Å or more apart and hardly couple, so they would be paramagnetic at all but the lowest temperatures.", "No state is clearly lower than this one, of those found from 19 collinear starts. The list's distances and energies, per Pu, are from rougher runs with fewer k-points, on one structure from earlier in the search, far from the final one. One opposed order ends in a cell of another shape, which differs from this one by a strain of up to 21%, and lies 205 meV per Pu above this state. That isn't a coupling of the spins. In the rougher runs, an opposed order at 0.0 meV per Pu has a gap in r²SCAN+U that is 0.09 eV wider than parallel spins'. The list leaves out further states, from +0.1 up.", "Parallel spins gain 205 meV per Pu by a distortion that changes the crystal's symmetry, to which an opposed start led. Much of that gain may come from another filling of the f orbitals, and not from the atoms' moves. No other order was obtained there, so none is compared with it.", "The electrons with a U may settle in several states, and this is the lowest that a search found in this cell. The orbitals with a U have less symmetry than the starting structure, and the atoms were free to follow. An order of f orbitals can distort a crystal far more here than it really does."]}}